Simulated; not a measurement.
{"formula": "Li2YBiS4", "space_group": "P2/m", "property": "electric field gradients and quadrupole couplings", "method": {"name": "r²SCAN", "program": "dft", "known_error": "In our tests on 74 crystals, 83 quadrupole couplings of various elements lay typically 10% from the measured ones, and within 25% four times in five, though small ones can be far off."}, "notes": ["The gradients are for atoms at rest. Vzz is the tensor's principal value of largest size. A coupling is the size of eQVzz/h, for the isotope's tabulated quadrupole moment Q (Stone, IAEA, INDC(NDS)-0833, 2021, and for Bi arXiv:2503.19488). A site's number counts its element's sites in the structure's order. The gradients are calculated with harder PAW data than usual, which can change the gradients at elements other than Bi by about a tenth.", "Spin–orbit coupling is left out, which can move the gradients at and beside Bi. In our tests it moved some heavy elements' by next to nothing, and Bi's in Bi₂Se₃ by over half.", "The remaining notes are on the crystal's structure and ground state.", "Without spin–orbit coupling, the gap in r²SCAN of a compound of Pb, Bi or Po can be far wider than the real one, as it is in PbTe and Bi₂Te₃.", "With spin–orbit coupling a gap in r²SCAN is usually too narrow, so it needn't be nearer the real one than the gap without."], "caution": "Some of these results are doubtful; see the notes after them.", "structure": {"cell": {"a": 6.647, "b": 3.932, "c": 6.859, "beta": 110.25}, "sites": [["Li", "1a", 0, 0, 0], ["Li", "1f", 0, 0.5, 0.5], ["Y", "1e", 0.5, 0.5, 0], ["Bi", "1g", 0.5, 0, 0.5], ["S", "2m", 0.2487, 0, 0.7541], ["S", "2n", 0.2422, 0.5, 0.2394]], "relaxed_in": "r²SCAN", "starting_structure": "a calculated one from the Alexandria database"}, "values": {"sites": {"Li1": {"Vzz_1e21_V_per_m2": 0.019, "asymmetry": 0.71, "isotope": "7Li", "quadrupole_coupling_size_MHz": 0.019, "highest_NQR_line_MHz": 0.01}, "Li2": {"Vzz_1e21_V_per_m2": 0.027, "asymmetry": 0.13, "isotope": "7Li", "quadrupole_coupling_size_MHz": 0.026, "highest_NQR_line_MHz": 0.013}, "Y": {"Vzz_1e21_V_per_m2": -0.71, "asymmetry": 0.33}, "Bi": {"Vzz_1e21_V_per_m2": -2.58, "asymmetry": 0.92, "Vzz_axis": "along b", "isotope": "209Bi", "quadrupole_coupling_size_MHz": 26.3, "highest_NQR_line_MHz": 4.07}, "S1": {"Vzz_1e21_V_per_m2": 5.22, "asymmetry": 0.08, "isotope": "33S", "quadrupole_coupling_size_MHz": 8.77, "highest_NQR_line_MHz": 4.39}, "S2": {"Vzz_1e21_V_per_m2": -5.35, "asymmetry": 0.11, "isotope": "33S", "quadrupole_coupling_size_MHz": 8.98, "highest_NQR_line_MHz": 4.5}}}, "ground_state": {"method": "r²SCAN", "program": "dft", "energy_above_hull_meV_per_atom": 3, "magnetic_order": "none"}, "notes_on_the_results": {"notes": ["By Löwdin's projections, Bi's p orbital along the axis of Vzz holds 0.71 electrons, and the two across it 0.70 each on average. These counts move charge from anions to cations, so they compare only between sites with like neighbours, and to about 0.03 electron. In our tests an imbalance of under 0.2 electron followed the gradient poorly.", "Where the asymmetry is near 1, Vzz's sign and axis say little."]}, "run_times": {"this_property": ["r²SCAN single point with electric field gradients (8 atoms, 240 k-points, 800 eV cutoff): 40 s on 4 vCPUs (Intel Xeon).", "r²SCAN single point (8 atoms, 240 k-points): 22 s on 4 vCPUs (Intel Xeon).", "Together these used 4.1 vCPU-minutes."]}}